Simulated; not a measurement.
{"formula": "Cs2UI5Cl", "space_group": "I4mm", "property": "relaxed structure and formation energy", "method": {"name": "r²SCAN+U (U = 1 eV on uranium)", "program": "dft", "known_error": "On oxides and halides of Ce and uranium in our tests, it missed measured formation enthalpies by 0.04 eV per atom on average."}, "notes": ["A learned potential took the relaxation's first steps, and DFT finished it. No distortion of lower symmetry was looked for, except any that an order of spins or orbitals brings, so the crystal may be unstable against one.", "The values with spin–orbit coupling rest on a further run, with no atom moved and the spins started along c. All the others leave it out.", "The hull is built from a list of measured and predicted phases of these elements, in the same method. Most of those were relaxed by a learned potential and then loosely by DFT, which in a few left the potential's cell as it was.", "The energies of the metals with a U, and of O₂, F₂ and Cl₂, each have a shift that is fitted to measured formation enthalpies.", "A label such as I1 counts that element's sites, in the structure's order.", "The formation energy is relative to bcc Cs, uranium's fitted energy, solid I₂ and Cl₂'s fitted energy.", "Our list of phases has no other structure of this formula, so none was compared.", "The moments on uranium are the spins alone, without the orbital moment, which opposes the spin and is usually as large or larger. The real moments on uranium, and their order, may be quite different, or they may vanish.", "Uranium has no stable isotope, so this crystal is radioactive.", "Its gap is called direct or indirect in the zone of the magnetic cell, which is twice as large as the crystal's primitive cell and folds its bands.", "The formation energy isn't corrected for spin–orbit coupling.", "In our tests on UO₂, CeO₂ and CeF₃, the gap in r²SCAN+U was about 1 to 3 eV too narrow (against the measured gaps in Chen and Kaltsoyannis, J. Phys. Chem. C 126, 11426, 2022; Lukens et al., Chemical Science, 2023; and Itoh et al., Journal of Luminescence, 2009).", "With spin–orbit coupling a gap in r²SCAN+U is usually too narrow, so it needn't be nearer the real one than the gap without.", "r²SCAN+U can choose the wrong magnetic order, or give one to a crystal that really has none."], "caution": "Some of these results are doubtful; see the notes after them.", "structure": {"cell": {"a": 8.584, "c": 11.525}, "sites": [["Cs", "4b", 0, 0.5, 0], ["U", "2a", 0, 0, 0.2454], ["I", "2a", 0, 0, 0.5054], ["I", "8c", 0.2502, 0.2502, 0.2508], ["Cl", "2a", 0, 0, 0.0218]], "relaxed_in": "r²SCAN+U (U = 1 eV on uranium)", "before_relaxation": {"source": "a calculated one from the Alexandria database", "space_group": "I4mm", "cell": {"a": 8.672, "c": 11.756}, "sites": [["Cs", "4b", 0, 0.5, 0], ["U", "2a", 0, 0, 0.2459], ["I", "2a", 0, 0, 0.5015], ["I", "8c", 0.2473, 0.2473, 0.2503], ["Cl", "2a", 0, 0, 0.0274]]}}, "values": {"formation_energy_eV_per_atom": -1.608, "energy_above_hull_meV_per_atom": 5, "band_gap_eV": 1.63, "gap_is_direct": true, "least_direct_gap_eV": 1.63, "density_g_per_cm3": 4.59, "volume_Å3_per_atom": 47.17, "magnetic_order": "antiferromagnetic", "kind_of_order_is_decided_in_this_method": false, "net_moment_μB_per_formula_unit": 0.0, "band_gap_with_spin_orbit_eV": 1.44, "dimensions_of_bonding": 3, "is_polar": true, "nearest_neighbours_Å": {"U–Cl": 2.58, "U–I": 3.0, "Cs–I": 4.18}, "neighbours": {"Cs": "10 I (4 at 4.18, 4 at 4.19 and 2 at 4.29 Å) and 2 Cl at 4.30 Å [CsI₁₀Cl₂ cuboctahedron]", "U": "1 Cl at 2.58 Å and 5 I (1 at 3.00 and 4 at 3.04 Å) [UClI₅ octahedron]", "I1": "1 U at 3.00 Å and 4 Cs at 4.29 Å", "I2": "1 U at 3.04 Å and 4 Cs (2 at 4.18 and 2 at 4.19 Å)", "Cl": "1 U at 2.58 Å and 4 Cs at 4.30 Å"}, "lowest_mixture_of_other_formulas": [{"formula": "Cs2UI6", "space_group": "Fm-3m", "share_of_atoms": 0.833, "formation_energy_eV_per_atom": -1.478, "structure_is_by_analogy": true}, {"formula": "Cs2UCl6", "space_group": "P-3m1", "share_of_atoms": 0.167, "formation_energy_eV_per_atom": -2.285, "structure_is_from": "the Materials Project"}], "energy_above_that_mixture_meV_per_atom": 5}, "notes_on_the_results": {"notes": ["The magnetic order is undecided, since the lowest states are too close to rank with confidence. The spins lie 8.3 Å or more apart and hardly couple, so they would be paramagnetic at all but the lowest temperatures.", "An order of the f orbitals strains the crystal by up to 0.8%, which is averaged out in the structure that is given.", "Occupations of the f shells' natural orbitals, out of 1 for each spin, with U = 1 eV on uranium: U, majority 1.00 × 2, 0.17, 0.15, 0.09, 0.06, 0.00 and minority 0.10, 0.09 × 2, 0.04, 0.03, 0.02, 0.00. These 5f orbitals are found without spin–orbit coupling, which would mix them, so the real states are combinations of them.", "The electrons with a U may settle in several states, and this is the lowest that a search found in this cell. The orbitals with a U have less symmetry than the starting structure, and the atoms were free to follow."]}, "run_times": {"relaxation_and_ground_state": ["The learned potential PET-OMat, first guess at the structure, which DFT may not use (9 atoms): 8 s on 4 vCPUs (Intel Xeon).", "r²SCAN+U single point, 12 runs: from 13 s (9 atoms, 16 k-points, light settings) to 2.1 min (18 atoms, 8 k-points, spin-polarised, light settings) on 4 vCPUs (Intel Xeon), summing to 16 min.", "r²SCAN+U single point (18 atoms, 16 k-points, spin-polarised, light settings): 37 s on 16 vCPUs (Intel Xeon).", "r²SCAN+U search for the lowest filling of the orbitals, 3 runs (spin-polarised, light settings): from 49 s (18 atoms, 4 k-points) to 8.3 min (9 atoms, 2×2×2 k-mesh) on 4 vCPUs (Intel Xeon), summing to 12 min.", "r²SCAN+U relaxation (9 atoms, 3×3×3 k-mesh, spin-polarised, 9 steps): 9.3 min on 4 vCPUs (Intel Xeon).", "r²SCAN+U relaxation, 5 runs (spin-polarised): from 38 s (9 atoms, 3×3×3 k-mesh, 2 steps) to 4.8 min (18 atoms, 54 k-points, 2 steps) on 16 vCPUs (Intel Xeon), summing to 10 min.", "r²SCAN+U single point with band energies, 4 runs (18 atoms, spin-polarised): from 77 s (8 k-points, bands at 12 k-points) to 5.6 min (54 k-points, bands at 44 k-points) on 16 vCPUs (Intel Xeon), summing to 13 min.", "r²SCAN+U+SOC single point with band energies (18 atoms, 8 k-points, bands at 12 k-points): 6.3 min on 16 vCPUs (Intel Xeon).", "r²SCAN+U+SOC single point with band energies (18 atoms, 8 k-points, with a search for the band edges over many further k-points): 48 min on 32 vCPUs (Intel Xeon).", "Together these used 36 vCPU-hours."]}}